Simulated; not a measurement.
{"formula": "Zr3Ni2PtAl3", "space_group": "P-62m", "property": "optical response and colour of a metal", "method": {"name": "r²SCAN", "program": "dft", "known_error": "In our tests on 21 metals, its reflectance near 633 nm missed the measured one by 4 percentage points in the median, but by 19 to 28 in copper, TiN and AuAl₂, and in an earlier test by 38 in VN."}, "notes": ["The spectrum is that of independent particles, without local fields or spin–orbit coupling. The free electrons' damping isn't calculated, but taken as 0.1 eV. The transitions between bands are smeared by 0.1 eV, and their lifetimes, which would smooth peaks and dips, are left out.", "A reflectance is a flat surface's at normal incidence, and the colour is that of its mirror reflection in daylight. They and ε are means over polarisations. The film is free-standing and has that mean ε, and the sunlight is AM1.5G. The sphere is far smaller than the wavelength, and a value for a range is a mean over photon energy.", "The lowest plasmon is taken as the first energy at which ε₁ rises through zero with an ε₂ under 2, or under 5 if that zero is sharp. The strongest peak of energy loss can lie far higher. Over 8 eV ε₁ often grazes zero, so the plasmon can be many eV wide, and another zero could have counted. Its energy hasn't been tested against measurement."], "values": {"unscreened_plasma_energy_of_free_electrons_eV": 3.2, "least_unscreened_plasma_energy_over_polarisations_eV": 2.45, "polarisation_of_plasmon_and_onset": "along c", "lowest_plasmon_eV": 16.23, "interband_onset_eV": null, "reflectance_percent": {"450 nm": 52, "550 nm": 54, "633 nm": 54, "650 nm": 54}, "permittivity_at_633_nm": {"ε1": 1.2, "ε2": 22}, "interband_ε2": {"0.5 eV": 59, "0.75 eV": 44, "1 eV": 28, "1.25 eV": 29, "1.5 eV": 29, "2 eV": 22, "3 eV": 14, "5 eV": 9.0}, "colour_CIELAB": {"L*": 78, "a*": 0, "b*": 1, "C*": 1}, "sunlight_absorbed_by_an_opaque_piece_percent": 43, "daylight_through_a_10_nm_film_percent": 21, "width_of_hyperbolic_range_eV": 0.0, "absorption_of_a_small_sphere_in_water_um2_per_um3": {"400 to 700 nm": 14, "700 to 1350 nm": 4.8}, "mean_interband_ε2_from_800_to_2500_nm": 35}, "structure": {"cell": {"a": 6.614, "c": 3.925}, "sites": [["Zr", "3f", 0.4237, 0, 0], ["Ni", "2d", "1/3", "2/3", 0.5], ["Pt", "1a", 0, 0, 0], ["Al", "3g", 0.7475, 0, 0.5]], "relaxed_in": "r²SCAN", "starting_structure": "a calculated one from the Open Quantum Materials Database"}, "ground_state": {"method": "r²SCAN", "program": "dft", "energy_above_hull_meV_per_atom": 26, "magnetic_order": "none"}, "notes_on_the_results": {"notes": ["The free electrons' plasma energy is 3.20 eV (2.4 across c and 4.3 along c). The plasmon is given for light polarised along c, where the crystal conducts best. That polarisation's ε₁ first rises through zero at 1.94 eV, but with an ε₂ of 14 that is too damped to count as a plasmon. The lowest zero that is sharp, or has little loss, is the plasmon at 16.23 eV.", "Up to 8 eV, the mean ε₂ of the transitions between bands has local peaks of 9.7 at 5.6 eV and 6.7 at 7.6 eV. For light polarised along c, the ε₂ of the transitions between bands is already over 1 at 0.3 eV, the lowest energy that is looked at, so no onset is given. A clear window, in which it stays under 1 just above the plasmon, is looked for only where the plasmon lies under 5 eV.", "At 633 nm, by axis, ε is 1.6 + 26i across c and 0.42 + 14i along c. Depending on the polarisation, it reflects 57% across c and 47% along c, a contrast of 10 points.", "Between 0.5 and 5 eV, a small sphere of it in water absorbs with its most prominent peak at 4.20 eV, where its cross-section for each volume is 58 μm² per μm³ and ε is −1.4 + 6.0i for the polarisation that absorbs most. The sphere's plasmon needs ε₁ near −3.5 and a small ε₂.", "From 0.3 eV, the lowest energy that is looked at, to 1.93 eV, ε₁ is negative for one polarisation and positive for another, and that is the widest of several such stretches. But to count as hyperbolic it has to be larger in size than ε₂ in both, and no such range is 0.05 eV wide. Within that stretch it comes nearest at 0.65 eV, where ε is 20 + 45i across c and −52 + 63i along c."]}, "run_times": {"this_property": ["r²SCAN single point with independent-particle optics (9 atoms, 539 k-points, 126 bands, k·p interpolation between the k-points): 83 s on 4 vCPUs (AMD EPYC)."]}}